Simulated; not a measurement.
{"film": "hydrogenated amorphous silicon carbide (SiC:H) with 42% H", "gas": "H₂S", "bond": "Si–Si", "reaction": "Si–Si + H₂S → Si–SH + H–Si", "method": "Plane-wave PAW DFT in VASP 6.6.1, at Γ, in fixed periodic cells with one molecule and no spin. The learned potential PET-MAD, with D3(BJ), proposed paths from each bond's roomiest sides, chose the bonds that DFT repeats, and chose the optimiser's steps. r²SCAN+rVV10 converged every minimum and saddle on its own forces at 400 eV, and relaxed down both sides of each saddle. Vibrations, and the energies that an outcome or a doubt quotes, are also at those settings. The other energies are single points at those structures, at 600 eV and with harder PAW datasets for most non-metals, in r²SCAN+rVV10, r²SCAN, rev-vdW-DF2 and PBE0-D3(BJ), of which the last three may prefer other structures. The top and the products were also tried as a triplet and with opposed spins, in r²SCAN+rVV10.", "cells": "The film is modelled by 5 periodic cells, with no surface, which were chosen from 12 for a low energy and a wide gap. Each was built from chosen groups, with no dangling bond, by Wooten, Winer and Weaire's bond switching on our own rough springs, at a chosen 1.95 g/cm³, so its chemistry is assumed, and a deposited film has more defects. The learned potential PET-MAD-S 1.6 then relaxed each, with or without a brief anneal, and kept whichever of 70 or more local disturbances lowered it, and r²SCAN+rVV10 relaxed it to zero stress. This record uses 5 of them, with their atoms relaxed again in VASP.", "atoms_in_a_cell": {"Si": 40, "C": 44, "H": 60}, "check_against_measurements": "These reactions missed our check against the literature, which is thin, and covers only H₂O and H₂ at Si–O, Ge–O, Si–Si and Si–N. With zero-point energies, r²SCAN+rVV10's lowest energies of reaction were 0.5 to 1.6 eV under four measured enthalpies, in silica, a sodium silicate and amorphous silicon, with one sign right. That mean error of 1.1 eV, or 530% of their size, misses both our first mark of 35% and the looser 0.3 eV that replaced it. Looking afterwards, we found each measured value between our lowest and typical ones, so these quickly made cells' most strained bonds are probably weaker than those that such measurements see. Only two of three measured orders were right, as H₂ came out harder to free from silicon than from its nitride. Two barriers met their mark of 25% on average, which says little: H₂'s release from silicon was 36% too high, and SiO₂'s typical barrier for H₂O matched a value that a model only extrapolates from the growth of cracks.", "known_errors": "In 14 such reactions of small molecules, all four functionals put the top too low against CCSD(T), by 0.16 to 0.23 eV on average (12 to 18%). So their agreement doesn't bound the error, and a rate may be 10³ to 10⁴ times too high at 25 °C, though tunnelling would raise the true one. Their energies of reaction were 0.03 to 0.05 eV off (4 to 8%). At 26 bonds in films, none of them a sulphide or selenide, our second DFT code agreed in r²SCAN+rVV10 to about 0.01 eV (1 to 2%). So did a 2×2×2 mesh, but for In₂O₃ and silicon's Si–Si, where it was 0.05 to 0.08 eV higher (3 to 13%). The search can miss the molecule's lowest pose near a bond, which leaves a barrier too low. The rest is by the learned potential. In a cell twice as wide, tops moved by 0.05 eV on average (3%) and products by 0.08 eV (13%), mostly down. The choice of random bonds leaves a typical value unsure by about 0.2 eV (11% of a top, and 27% of an energy of reaction), and a lowest value depends on these cells' few most strained bonds. In eight cases of silicon's compounds with no metal, a search with twice the effort moved no lowest or median top or energy of reaction by over 0.07 eV (7% of their mean size).", "definitions": "The molecule H–Y splits across one of the film's bonds M–X, to give M–Y and X–H. Here M is Si, X is Si, and Y is the molecule's S. Energies over the free gas include the strain of making room in a cell of fixed volume, which a surface would spare, and which can outweigh the bonds' own energies in a dense film or for a large molecule. The molecule reacts alone, inside the film. A second molecule, a surface, a charge or a radical can lower the barrier greatly. Other reactions, as where H goes to an atom that isn't bonded to M, weren't searched, and may be easier or end lower. These products too may lie lower once they have moved further apart. The top is the path's highest saddle, and the barrier counts from the lowest minimum found before it, which is usually the intact molecule near the bond or bound to M. Its way through the film to that minimum isn't included, and may be the slower step. The potential also proposed other forms of the molecule and of the products near the path's two ends, and the ways between those and the path weren't followed. The energy of reaction is that of the products' lowest form found. Where the film relaxed lower once the gas was taken away, energies count from that. Rates are for one bond, by harmonic transition-state theory, with no tunnelling or back reaction. Only the molecule, M, X and X's own H vibrate, none more softly than 60 cm⁻¹. A prefactor goes with the barrier as given, and so holds the zero-point term. The rate at 1 bar is the rate once there times the chance that a molecule is there, in equilibrium with an ideal gas, and free energies have each gas at 1 bar. The film needn't last at these temperatures.", "search": "The cells have 40 such bonds, counting each from both ends. The potential searched 40 at random. At the random ones it found a saddle at 14, other bonds reacting too or instead at 12, products that didn't last at 10 and no path at 4. Those counts aren't DFT's.", "summary_eV": {"the lowest top over the free gas": {"r²SCAN+rVV10": 0.89, "r²SCAN": 1.25, "rev-vdW-DF2": 0.89, "PBE0-D3(BJ)": 0.91}, "the barrier at the bond with the lowest top": {"r²SCAN+rVV10": 1.18, "r²SCAN": 1.2, "rev-vdW-DF2": 1.15, "PBE0-D3(BJ)": 1.27}, "the lowest energy of reaction": {"r²SCAN+rVV10": -0.03, "r²SCAN": 0.3, "rev-vdW-DF2": 0.04, "PBE0-D3(BJ)": -0.13}, "a typical top over the free gas": {"r²SCAN+rVV10": 2.69, "r²SCAN": 3.05, "rev-vdW-DF2": 2.61, "PBE0-D3(BJ)": 2.55, "note": "It's over 3 bonds. The potential found a path of this reaction's own at only 14 of 40 random bonds."}, "a typical barrier": {"r²SCAN+rVV10": 1.79, "r²SCAN": 1.8, "rev-vdW-DF2": 1.69, "PBE0-D3(BJ)": 1.88, "note": "It's over 3 bonds. The potential found a path of this reaction's own at only 14 of 40 random bonds."}, "a typical energy of reaction": {"r²SCAN+rVV10": 0.92, "r²SCAN": 1.25, "rev-vdW-DF2": 0.99, "PBE0-D3(BJ)": 0.71, "note": "It's over 3 bonds. The potential found a path of this reaction's own at only 14 of 40 random bonds."}}, "methods_agree_on": {"the sign of the lowest energy of reaction": false, "the sign of a typical energy of reaction": true, "the order of the bonds' tops": true, "the order of their energies of reaction": false}, "bonds": [{"cell": 1, "atoms_M_and_X": [6, 4], "chosen_for": "being typical", "no_result": "r²SCAN+rVV10 gave no result here. The search hadn't ended after 240 DFT calculations."}, {"cell": 3, "atoms_M_and_X": [10, 2], "chosen_for": "a low top", "outcome": "The path has one saddle.", "over_the_free_gas_and_the_bare_film_eV": {"before the top": {"r²SCAN+rVV10": -0.29, "r²SCAN": 0.05, "rev-vdW-DF2": -0.26, "PBE0-D3(BJ)": -0.37}, "top": {"r²SCAN+rVV10": 0.89, "r²SCAN": 1.25, "rev-vdW-DF2": 0.89, "PBE0-D3(BJ)": 0.91}, "products": {"r²SCAN+rVV10": 0.23, "r²SCAN": 0.57, "rev-vdW-DF2": 0.33, "PBE0-D3(BJ)": 0.21}}, "barrier_eV": {"r²SCAN+rVV10": 1.18, "r²SCAN": 1.2, "rev-vdW-DF2": 1.15, "PBE0-D3(BJ)": 1.27}, "r²SCAN+rVV10": {"zero-point_energies_to_add_eV": {"before the top": 0.06, "top": -0.01, "products": 0.09}, "top's_imaginary_wavenumber_with_the_rest_of_the_film_held_per_cm": 863, "bare_film": {"M's_neighbours_Å": "C 1.85, C 1.88, C 1.88, Si 2.40", "X's_neighbours_Å": "C 1.89, C 1.89, C 1.98, Si 2.40", "angles_at_X_from_M_degrees": [96, 101, 118], "distances_Å": {"M–X": 2.4}, "Bader_charges": {"M": 2.12, "X": 2.0}, "gap_at_Γ_eV": {"r²SCAN+rVV10": 2.92, "PBE0-D3(BJ)": 4.32}}, "before the top": {"distances_Å": {"M–X": 2.4, "M–Y": 4.41, "Y–H": 1.35, "X–H": 4.58}, "Bader_charges": {"M": 2.11, "X": 2.01, "Y": 0.0, "H": 0.0}, "Y's_neighbours_Å": "H 1.35, H 1.35", "gap_at_Γ_eV": {"r²SCAN+rVV10": 2.92, "PBE0-D3(BJ)": 4.32}}, "top": {"distances_Å": {"M–X": 2.71, "M–Y": 2.98, "Y–H": 1.96, "X–H": 1.94}, "Bader_charges": {"M": 2.62, "X": 2.39, "Y": -0.41, "H": -0.53}, "other_bonds_changed": {"made": {"Si(M)–H(H)": 1}}, "gap_at_Γ_eV": {"r²SCAN+rVV10": 2.89, "PBE0-D3(BJ)": 4.27}}, "products": {"distances_Å": {"M–X": 3.13, "M–Y": 2.31, "Y–H": 2.51, "X–H": 1.51}, "Bader_charges": {"M": 2.69, "X": 2.7, "Y": -0.56, "H": -0.75}, "Y's_neighbours_Å": "H 1.34, Si 2.31", "other_bonds_changed": {"made": {"Si(M)–H(H)": 1}}, "gap_at_Γ_eV": {"r²SCAN+rVV10": 2.91, "PBE0-D3(BJ)": 4.31}}, "atoms_about_M_at_the_top_Å": "Si(M) 0.00 0.00 0.00; H(H) 0.03 0.46 -1.61; C -1.39 -0.13 1.20; C 0.60 -1.75 -0.20; C 1.14 1.23 0.83; H 1.54 -1.67 -0.75; H 0.49 2.02 1.22; H 1.90 1.70 0.20; Si(X) -1.82 0.02 -2.01; H -0.59 2.52 -0.91; S(Y) 1.85 0.94 -2.14; C -3.00 1.20 -1.03; C -2.25 -1.78 -1.96; Si -2.04 2.80 -1.07; H -0.30 1.08 -3.59; H 1.80 0.51 -3.41; C -1.23 0.50 -3.71; H 2.24 -1.79 -2.89; H 1.13 3.73 -1.87; H -1.93 1.22 -4.16; H 1.80 2.71 -4.49; H -3.93 0.63 -4.06", "rates": {"25 °C": {"log10_prefactor_per_s": 13.4, "log10_rate_once_there_per_s": -6.5, "log10_rate_at_1_bar_per_s": -10.0, "its_range_over_the_methods": [-16.1, -10.0], "free_energy_of_reaction_eV": 0.8}, "400 °C": {"log10_prefactor_per_s": 12.8, "log10_rate_once_there_per_s": 4.0, "log10_rate_at_1_bar_per_s": -1.6, "its_range_over_the_methods": [-4.3, -1.6], "free_energy_of_reaction_eV": 1.43}, "900 °C": {"log10_prefactor_per_s": 12.6, "log10_rate_once_there_per_s": 7.6, "log10_rate_at_1_bar_per_s": 1.5, "its_range_over_the_methods": [0.0, 1.6], "free_energy_of_reaction_eV": 2.23}}}}, {"cell": 3, "atoms_M_and_X": [13, 40], "chosen_for": "a low top", "outcome": "The path has one saddle. The barrier counts from another minimum of the molecule's, which lies 0.06 eV under the path's start. M and X stay bonded in the products.", "over_the_free_gas_and_the_bare_film_eV": {"before the top": {"r²SCAN+rVV10": 0.04, "r²SCAN": 0.39, "rev-vdW-DF2": 0.12, "PBE0-D3(BJ)": -0.08}, "top": {"r²SCAN+rVV10": 1.13, "r²SCAN": 1.48, "rev-vdW-DF2": 1.13, "PBE0-D3(BJ)": 1.04}, "products": {"r²SCAN+rVV10": 0.96, "r²SCAN": 1.3, "rev-vdW-DF2": 1.01, "PBE0-D3(BJ)": 0.9}}, "barrier_eV": {"r²SCAN+rVV10": 1.08, "r²SCAN": 1.09, "rev-vdW-DF2": 1.01, "PBE0-D3(BJ)": 1.13}, "r²SCAN+rVV10": {"zero-point_energies_to_add_eV": {"before the top": 0.09, "top": 0.0, "products": 0.11}, "top's_imaginary_wavenumber_with_the_rest_of_the_film_held_per_cm": 507, "bare_film": {"M's_neighbours_Å": "H 1.49, C 1.92, C 1.95, Si 2.21", "X's_neighbours_Å": "C 1.88, C 1.89, C 2.00, Si 2.21", "angles_at_X_from_M_degrees": [88, 100, 115], "distances_Å": {"M–X": 2.21}, "Bader_charges": {"M": 1.71, "X": 2.24}, "gap_at_Γ_eV": {"r²SCAN+rVV10": 2.92, "PBE0-D3(BJ)": 4.32}}, "before the top": {"distances_Å": {"M–X": 2.21, "M–Y": 3.72, "Y–H": 1.34, "X–H": 4.76}, "Bader_charges": {"M": 1.69, "X": 2.28, "Y": 0.11, "H": -0.05}, "Y's_neighbours_Å": "H 1.34, H 1.34", "gap_at_Γ_eV": {"r²SCAN+rVV10": 2.95, "PBE0-D3(BJ)": 4.34}}, "top": {"distances_Å": {"M–X": 2.41, "M–Y": 2.94, "Y–H": 2.03, "X–H": 1.77}, "Bader_charges": {"M": 2.56, "X": 2.55, "Y": -0.43, "H": -0.74}, "other_bonds_changed": {"made": {"Si(M)–H(H)": 1}}, "gap_at_Γ_eV": {"r²SCAN+rVV10": 2.76, "PBE0-D3(BJ)": 4.16}}, "products": {"distances_Å": {"M–X": 2.63, "M–Y": 2.32, "Y–H": 2.45, "X–H": 1.52}, "Bader_charges": {"M": 2.58, "X": 2.69, "Y": -0.57, "H": -0.79}, "Y's_neighbours_Å": "H 1.34, Si 2.32", "other_bonds_changed": {"made": {"Si(M)–H(H)": 1}}, "gap_at_Γ_eV": {"r²SCAN+rVV10": 2.9, "PBE0-D3(BJ)": 4.3}}, "atoms_about_M_at_the_top_Å": "Si(M) 0.00 0.00 0.00; H -0.67 -1.23 -0.45; H(H) 0.02 0.48 -1.53; C 1.84 0.23 0.40; C -1.08 0.84 1.38; H -0.39 -1.76 1.52; H 2.35 -0.30 -0.42; Si(X) -0.69 2.04 -1.08; Si -0.71 -0.65 2.46; C 0.44 2.91 0.11; S(Y) 1.01 -0.93 -2.60; H -1.72 -0.46 -2.59; H 0.96 1.77 -2.60; Si -0.51 2.79 1.70; C -2.60 1.95 -0.69; H 2.11 -0.20 -2.89; C 0.03 2.33 -2.76; C -2.20 0.31 -3.20; H 2.03 -3.11 -1.57; Si -0.99 1.44 -4.00; Si -2.80 3.76 -0.26; H -0.02 -0.46 -5.07; H 0.50 -3.08 -4.53", "rates": {"25 °C": {"log10_prefactor_per_s": 14.4, "log10_rate_once_there_per_s": -3.9, "log10_rate_at_1_bar_per_s": -13.9, "its_range_over_the_methods": [-19.8, -12.5], "free_energy_of_reaction_eV": 1.54}, "400 °C": {"log10_prefactor_per_s": 13.7, "log10_rate_once_there_per_s": 5.6, "log10_rate_at_1_bar_per_s": -3.1, "its_range_over_the_methods": [-5.8, -2.5], "free_energy_of_reaction_eV": 2.16}, "900 °C": {"log10_prefactor_per_s": 13.5, "log10_rate_once_there_per_s": 8.8, "log10_rate_at_1_bar_per_s": 0.8, "its_range_over_the_methods": [-0.7, 1.1], "free_energy_of_reaction_eV": 2.94}}}}, {"cell": 4, "atoms_M_and_X": [27, 40], "chosen_for": "being typical", "outcome": "The path has one saddle. The barrier counts from another minimum of the molecule's, which lies 0.02 eV under the path's start.", "over_the_free_gas_and_the_bare_film_eV": {"before the top": {"r²SCAN+rVV10": 2.08, "r²SCAN": 2.44, "rev-vdW-DF2": 2.05, "PBE0-D3(BJ)": 1.77}, "top": {"r²SCAN+rVV10": 2.66, "r²SCAN": 3.02, "rev-vdW-DF2": 2.6, "PBE0-D3(BJ)": 2.45}, "products": {"r²SCAN+rVV10": 0.44, "r²SCAN": 0.78, "rev-vdW-DF2": 0.54, "PBE0-D3(BJ)": 0.17}}, "barrier_eV": {"r²SCAN+rVV10": 0.58, "r²SCAN": 0.58, "rev-vdW-DF2": 0.55, "PBE0-D3(BJ)": 0.68}, "r²SCAN+rVV10": {"zero-point_energies_to_add_eV": {"before the top": 0.11, "top": 0.02, "products": 0.12}, "top's_imaginary_wavenumber_with_the_rest_of_the_film_held_per_cm": 695, "bare_film": {"M's_neighbours_Å": "C 1.89, C 1.92, C 1.94, Si 2.47", "X's_neighbours_Å": "C 1.93, C 1.94, C 1.96, Si 2.47", "angles_at_X_from_M_degrees": [101, 110, 119], "distances_Å": {"M–X": 2.47}, "Bader_charges": {"M": 2.02, "X": 1.96}, "gap_at_Γ_eV": {"r²SCAN+rVV10": 3.24, "PBE0-D3(BJ)": 4.67}}, "before the top": {"distances_Å": {"M–X": 2.61, "M–Y": 2.45, "Y–H": 1.37, "X–H": 4.06}, "Bader_charges": {"M": 2.1, "X": 1.95, "Y": -0.12, "H": 0.03}, "Y's_neighbours_Å": "H 1.34, H 1.37, Si 2.45", "gap_at_Γ_eV": {"r²SCAN+rVV10": 3.11, "PBE0-D3(BJ)": 4.54}}, "top": {"distances_Å": {"M–X": 2.85, "M–Y": 2.52, "Y–H": 1.53, "X–H": 1.84}, "Bader_charges": {"M": 2.4, "X": 2.04, "Y": -0.24, "H": -0.2}, "gap_at_Γ_eV": {"r²SCAN+rVV10": 2.62, "PBE0-D3(BJ)": 3.98}}, "products": {"distances_Å": {"M–X": 3.6, "M–Y": 2.14, "Y–H": 2.2, "X–H": 1.47}, "Bader_charges": {"M": 2.68, "X": 2.7, "Y": -0.62, "H": -0.68}, "Y's_neighbours_Å": "H 1.34, Si 2.14", "gap_at_Γ_eV": {"r²SCAN+rVV10": 3.3, "PBE0-D3(BJ)": 4.77}}, "atoms_about_M_at_the_top_Å": "Si(M) 0.00 0.00 0.00; H(H) 0.47 -0.89 -1.55; C -1.31 1.37 -0.17; C 1.61 1.04 0.01; C -0.43 -0.89 1.66; H 1.34 1.92 0.61; H -0.84 2.15 -0.77; S(Y) 0.11 0.25 -2.50; H -1.63 1.81 0.78; H -2.21 1.07 -0.72; Si(X) 0.47 -2.64 -0.97; H -1.04 -0.43 -2.65; Si -0.30 0.56 2.85; H 0.70 1.57 2.41; Si 0.76 -2.40 1.98; H -2.46 -1.24 -1.77; C 0.29 -3.66 0.63; H 2.32 1.38 -2.83; C 2.36 -2.89 -1.21; H -1.25 1.45 -3.53; H -0.77 -3.91 0.77; H 2.83 -0.40 -2.95; C -0.74 -3.26 -2.38; H -0.01 -1.18 -4.34; H 1.63 -1.49 -3.95; H 0.45 2.76 -3.78; H 0.69 1.30 -4.51; H 2.57 -3.94 -1.00; H 1.36 -4.60 -2.18; Si 1.10 -5.34 0.16; C 0.87 -5.48 -1.74", "rates": {"25 °C": {"log10_prefactor_per_s": 14.4, "log10_rate_once_there_per_s": 4.6, "log10_rate_at_1_bar_per_s": -40.8, "its_range_over_the_methods": [-46.9, -37.2], "free_energy_of_reaction_eV": 1.05}, "400 °C": {"log10_prefactor_per_s": 13.7, "log10_rate_once_there_per_s": 9.4, "log10_rate_at_1_bar_per_s": -15.7, "its_range_over_the_methods": [-18.4, -14.1], "free_energy_of_reaction_eV": 1.71}, "900 °C": {"log10_prefactor_per_s": 13.5, "log10_rate_once_there_per_s": 11.0, "log10_rate_at_1_bar_per_s": -6.9, "its_range_over_the_methods": [-8.5, -6.0], "free_energy_of_reaction_eV": 2.54}}}}, {"cell": 5, "atoms_M_and_X": [20, 22], "chosen_for": "low products", "outcome": "The path has one saddle. The barrier counts from another minimum of the molecule's, which lies 0.26 eV under the path's start.", "over_the_free_gas_and_the_bare_film_eV": {"before the top": {"r²SCAN+rVV10": 0.32, "r²SCAN": 0.65, "rev-vdW-DF2": 0.42, "PBE0-D3(BJ)": 0.09}, "top": {"r²SCAN+rVV10": 1.9, "r²SCAN": 2.27, "rev-vdW-DF2": 1.87, "PBE0-D3(BJ)": 1.9}, "products": {"r²SCAN+rVV10": -0.03, "r²SCAN": 0.3, "rev-vdW-DF2": 0.04, "PBE0-D3(BJ)": -0.13}}, "barrier_eV": {"r²SCAN+rVV10": 1.59, "r²SCAN": 1.62, "rev-vdW-DF2": 1.45, "PBE0-D3(BJ)": 1.8}, "r²SCAN+rVV10": {"zero-point_energies_to_add_eV": {"before the top": 0.08, "top": -0.02, "products": 0.11}, "top's_imaginary_wavenumber_with_the_rest_of_the_film_held_per_cm": 942, "bare_film": {"M's_neighbours_Å": "C 1.86, C 1.88, Si 2.28, Si 2.39", "X's_neighbours_Å": "H 1.49, C 1.83, C 1.91, Si 2.39", "angles_at_X_from_M_degrees": [98, 116, 116], "distances_Å": {"M–X": 2.39}, "Bader_charges": {"M": 1.65, "X": 2.0}, "gap_at_Γ_eV": {"r²SCAN+rVV10": 2.84, "PBE0-D3(BJ)": 4.35}}, "before the top": {"distances_Å": {"M–X": 2.38, "M–Y": 4.86, "Y–H": 1.34, "X–H": 5.59}, "Bader_charges": {"M": 1.68, "X": 1.98, "Y": 0.0, "H": -0.03}, "Y's_neighbours_Å": "H 1.34, H 1.34", "gap_at_Γ_eV": {"r²SCAN+rVV10": 2.81, "PBE0-D3(BJ)": 4.31}}, "top": {"distances_Å": {"M–X": 2.77, "M–Y": 2.86, "Y–H": 1.94, "X–H": 2.04}, "Bader_charges": {"M": 1.85, "X": 2.31, "Y": -0.37, "H": -0.47}, "other_bonds_changed": {"made": {"Si(M)–H(H)": 1}}, "gap_at_Γ_eV": {"r²SCAN+rVV10": 2.6, "PBE0-D3(BJ)": 4.05}}, "products": {"distances_Å": {"M–X": 3.61, "M–Y": 2.17, "Y–H": 2.56, "X–H": 1.47}, "Bader_charges": {"M": 1.98, "X": 2.72, "Y": -0.63, "H": -0.68}, "Y's_neighbours_Å": "H 1.35, Si 2.17", "gap_at_Γ_eV": {"r²SCAN+rVV10": 2.86, "PBE0-D3(BJ)": 4.36}}, "atoms_about_M_at_the_top_Å": "Si(M) 0.00 0.00 0.00; H(H) 0.43 1.60 0.33; C 0.34 -1.06 -1.48; C -1.88 -0.01 0.01; Si 0.85 -1.30 1.65; H -2.12 -1.06 0.21; H -0.01 -2.07 -1.28; H -0.25 -0.70 -2.33; H -2.26 0.22 -0.99; H -2.38 0.61 0.75; Si(X) 2.03 1.63 -0.94; S(Y) -0.67 2.06 1.86; H 1.80 2.00 1.63; Si 2.07 -1.01 -2.16; H -2.03 2.31 -1.03; C 2.06 0.86 -2.58; H 1.10 1.01 -3.10; H -0.65 3.07 -1.79; H 1.68 3.08 -0.90; H 0.13 2.86 2.58; C 3.75 1.28 -0.26; H -2.43 0.70 3.25; C 2.44 2.86 1.85; H -3.15 2.45 1.38; H 1.83 3.75 1.71; H -0.69 4.37 0.93; Si 3.97 2.79 0.81", "rates": {"25 °C": {"log10_prefactor_per_s": 14.2, "log10_rate_once_there_per_s": -12.7, "log10_rate_at_1_bar_per_s": -27.1, "its_range_over_the_methods": [-33.3, -26.6], "free_energy_of_reaction_eV": 0.56}, "400 °C": {"log10_prefactor_per_s": 13.4, "log10_rate_once_there_per_s": 1.5, "log10_rate_at_1_bar_per_s": -9.2, "its_range_over_the_methods": [-12.0, -9.0], "free_energy_of_reaction_eV": 1.19}, "900 °C": {"log10_prefactor_per_s": 13.2, "log10_rate_once_there_per_s": 6.3, "log10_rate_at_1_bar_per_s": -2.9, "its_range_over_the_methods": [-4.5, -2.8], "free_energy_of_reaction_eV": 1.99}}}}, {"cell": 5, "atoms_M_and_X": [22, 20], "chosen_for": "being typical", "outcome": "The path has one saddle. The barrier counts from another minimum of the molecule's, which lies 0.14 eV under the path's start.", "over_the_free_gas_and_the_bare_film_eV": {"before the top": {"r²SCAN+rVV10": 0.33, "r²SCAN": 0.69, "rev-vdW-DF2": 0.35, "PBE0-D3(BJ)": 0.14}, "top": {"r²SCAN+rVV10": 2.94, "r²SCAN": 3.31, "rev-vdW-DF2": 2.84, "PBE0-D3(BJ)": 2.8}, "products": {"r²SCAN+rVV10": 1.26, "r²SCAN": 1.59, "rev-vdW-DF2": 1.31, "PBE0-D3(BJ)": 1.1}}, "barrier_eV": {"r²SCAN+rVV10": 2.61, "r²SCAN": 2.61, "rev-vdW-DF2": 2.49, "PBE0-D3(BJ)": 2.67}, "r²SCAN+rVV10": {"zero-point_energies_to_add_eV": {"before the top": 0.1, "top": 0.0, "products": 0.09}, "top's_imaginary_wavenumber_with_the_rest_of_the_film_held_per_cm": 745, "bare_film": {"M's_neighbours_Å": "H 1.49, C 1.83, C 1.91, Si 2.39", "X's_neighbours_Å": "C 1.86, C 1.88, Si 2.28, Si 2.39", "angles_at_X_from_M_degrees": [95, 115, 130], "distances_Å": {"M–X": 2.39}, "Bader_charges": {"M": 2.0, "X": 1.65}, "gap_at_Γ_eV": {"r²SCAN+rVV10": 2.84, "PBE0-D3(BJ)": 4.35}}, "before the top": {"distances_Å": {"M–X": 2.38, "M–Y": 4.52, "Y–H": 1.35, "X–H": 5.37}, "Bader_charges": {"M": 2.04, "X": 1.65, "Y": 0.05, "H": -0.03}, "Y's_neighbours_Å": "H 1.34, H 1.35", "gap_at_Γ_eV": {"r²SCAN+rVV10": 2.88, "PBE0-D3(BJ)": 4.38}}, "top": {"distances_Å": {"M–X": 2.65, "M–Y": 2.91, "Y–H": 2.07, "X–H": 1.86}, "Bader_charges": {"M": 2.57, "X": 1.57, "Y": -0.34, "H": -0.55}, "other_bonds_changed": {"made": {"Si(M)–H(H)": 1}}, "gap_at_Γ_eV": {"r²SCAN+rVV10": 2.55, "PBE0-D3(BJ)": 3.95}}, "products": {"distances_Å": {"M–X": 3.62, "M–Y": 2.12, "Y–H": 2.32, "X–H": 1.48}, "Bader_charges": {"M": 2.67, "X": 2.1, "Y": -0.63, "H": -0.67}, "Y's_neighbours_Å": "H 1.35, Si 2.12", "gap_at_Γ_eV": {"r²SCAN+rVV10": 3.02, "PBE0-D3(BJ)": 4.53}}, "atoms_about_M_at_the_top_Å": "Si(M) 0.00 0.00 0.00; H 0.22 1.44 0.12; H(H) -1.67 0.33 0.35; C -0.11 -0.83 -1.59; C 1.57 -0.51 0.83; H -1.07 -0.58 -2.05; Si 1.56 1.09 1.83; Si(X) -2.04 -1.39 0.96; H -0.62 0.19 2.64; S(Y) -1.89 2.09 -0.70; Si -0.20 -2.67 -1.14; Si 1.20 -0.11 -2.70; H -1.07 2.85 0.04; C -1.96 -2.53 -0.48; H 0.60 2.94 -1.36; H -0.71 1.94 2.67; H -2.50 -2.12 -1.36; H -3.72 0.53 -0.56; Si -1.33 -2.88 2.58; C -3.81 -0.98 1.39; H -2.43 -3.49 -0.24; H -3.99 0.07 1.64; H -3.27 2.02 1.99; H -4.41 -1.25 0.52; H -2.41 2.08 -3.43; C -4.51 1.17 -0.94; H -4.12 -1.61 2.23; Si -4.51 2.85 -0.03; H -2.98 4.75 -0.39", "rates": {"25 °C": {"log10_prefactor_per_s": 14.4, "log10_rate_once_there_per_s": -29.7, "log10_rate_at_1_bar_per_s": -45.0, "its_range_over_the_methods": [-51.2, -42.7], "free_energy_of_reaction_eV": 1.84}, "400 °C": {"log10_prefactor_per_s": 13.6, "log10_rate_once_there_per_s": -5.9, "log10_rate_at_1_bar_per_s": -17.3, "its_range_over_the_methods": [-20.0, -16.2], "free_energy_of_reaction_eV": 2.49}, "900 °C": {"log10_prefactor_per_s": 13.4, "log10_rate_once_there_per_s": 2.2, "log10_rate_at_1_bar_per_s": -7.6, "its_range_over_the_methods": [-9.2, -7.0], "free_energy_of_reaction_eV": 3.3}}}}, {"cell": 5, "atoms_M_and_X": [24, 5], "chosen_for": "being typical", "outcome": "The path has one saddle.", "over_the_free_gas_and_the_bare_film_eV": {"before the top": {"r²SCAN+rVV10": 0.29, "r²SCAN": 0.63, "rev-vdW-DF2": 0.36, "PBE0-D3(BJ)": 0.11}, "top": {"r²SCAN+rVV10": 2.48, "r²SCAN": 2.83, "rev-vdW-DF2": 2.4, "PBE0-D3(BJ)": 2.4}, "products": {"r²SCAN+rVV10": 1.06, "r²SCAN": 1.38, "rev-vdW-DF2": 1.13, "PBE0-D3(BJ)": 0.85}}, "barrier_eV": {"r²SCAN+rVV10": 2.19, "r²SCAN": 2.21, "rev-vdW-DF2": 2.04, "PBE0-D3(BJ)": 2.28}, "r²SCAN+rVV10": {"zero-point_energies_to_add_eV": {"before the top": 0.09, "top": 0.0, "products": 0.1}, "top's_imaginary_wavenumber_with_the_rest_of_the_film_held_per_cm": 703, "bare_film": {"M's_neighbours_Å": "H 1.49, C 1.86, C 1.86, Si 2.31", "X's_neighbours_Å": "C 1.88, C 1.88, Si 2.29, Si 2.31", "angles_at_X_from_M_degrees": [103, 113, 114], "distances_Å": {"M–X": 2.31}, "Bader_charges": {"M": 2.11, "X": 1.54}, "gap_at_Γ_eV": {"r²SCAN+rVV10": 2.84, "PBE0-D3(BJ)": 4.35}}, "before the top": {"distances_Å": {"M–X": 2.31, "M–Y": 3.65, "Y–H": 1.34, "X–H": 3.92}, "Bader_charges": {"M": 2.0, "X": 1.64, "Y": 0.08, "H": -0.03}, "Y's_neighbours_Å": "H 1.34, H 1.34", "gap_at_Γ_eV": {"r²SCAN+rVV10": 2.82, "PBE0-D3(BJ)": 4.33}}, "top": {"distances_Å": {"M–X": 2.6, "M–Y": 2.69, "Y–H": 2.09, "X–H": 1.85}, "Bader_charges": {"M": 2.61, "X": 1.65, "Y": -0.36, "H": -0.66}, "other_bonds_changed": {"made": {"Si(M)–H(H)": 1}}, "gap_at_Γ_eV": {"r²SCAN+rVV10": 2.16, "PBE0-D3(BJ)": 3.65}}, "products": {"distances_Å": {"M–X": 3.48, "M–Y": 2.11, "Y–H": 3.0, "X–H": 1.46}, "Bader_charges": {"M": 2.71, "X": 2.26, "Y": -0.67, "H": -0.68}, "Y's_neighbours_Å": "H 1.35, Si 2.11", "gap_at_Γ_eV": {"r²SCAN+rVV10": 2.84, "PBE0-D3(BJ)": 4.36}}, "atoms_about_M_at_the_top_Å": "Si(M) 0.00 0.00 0.00; H -0.90 -0.46 1.06; H(H) 0.04 1.57 0.35; C -0.32 0.20 -1.81; C 1.25 -1.42 0.00; H -0.80 -0.75 -2.09; H 1.85 -1.37 -0.92; H -1.04 0.98 -2.05; Si(X) 1.89 1.74 0.41; S(Y) -2.00 1.80 -0.02; H 0.25 -0.03 2.86; Si 0.18 -2.94 -0.21; H 2.39 0.12 -1.81; H -3.03 -0.79 -0.76; H 1.10 1.66 2.76; H -2.15 2.41 1.16; C 2.06 1.85 2.26; H -0.58 3.40 1.13; C 1.73 3.34 -0.51; H -1.24 2.75 -2.47; Si 3.99 0.82 0.12; Si 0.47 4.29 0.65; H -3.69 1.62 2.09; Si 2.50 3.57 2.68; H -2.54 4.39 -0.81; H 4.85 1.75 0.89", "rates": {"25 °C": {"log10_prefactor_per_s": 14.1, "log10_rate_once_there_per_s": -22.9, "log10_rate_at_1_bar_per_s": -37.1, "its_range_over_the_methods": [-43.1, -35.7], "free_energy_of_reaction_eV": 1.64}, "400 °C": {"log10_prefactor_per_s": 13.4, "log10_rate_once_there_per_s": -3.0, "log10_rate_at_1_bar_per_s": -13.6, "its_range_over_the_methods": [-16.2, -13.0], "free_energy_of_reaction_eV": 2.29}, "900 °C": {"log10_prefactor_per_s": 13.2, "log10_rate_once_there_per_s": 3.8, "log10_rate_at_1_bar_per_s": -5.4, "its_range_over_the_methods": [-6.9, -5.0], "free_energy_of_reaction_eV": 3.1}}}}], "run_times": ["r²SCAN+rVV10 relaxation of the film alone, in VASP, 5 runs (144 atoms): 176 to 213 s each on 16 vCPUs (AMD EPYC, Intel Xeon).", "a search for the reaction's paths with the learned potential PET-MAD and D3(BJ), 5 runs (147 atoms): 2,013 to 4,353 s each on 8 vCPUs (AMD EPYC).", "r²SCAN+rVV10 search for the saddle and its two sides, in VASP, with the learned potential PET-MAD choosing the steps, 7 runs (147 atoms): 1,537 to 13,041 s each on 16 vCPUs (AMD EPYC, Intel Xeon).", "r²SCAN+rVV10 relaxation of the products, in VASP, with the learned potential PET-MAD choosing the steps, 7 runs (147 atoms): 145 to 464 s each on 16 vCPUs (AMD EPYC, Intel Xeon).", "single points in r²SCAN+rVV10, then rev-vdW-DF2, then r²SCAN, then PBE0-D3(BJ), in VASP, 22 runs (3 to 147 atoms): 213 to 2,161 s each on 16 vCPUs (AMD EPYC, Intel Xeon).", "r²SCAN+rVV10 vibrations of the reacting atoms, by finite differences, in VASP, 24 runs (144 to 147 atoms): 484 to 3,875 s each on 16 vCPUs (AMD EPYC, Intel Xeon).", "r²SCAN+rVV10 single points with no spin, opposed spins and as a triplet, in VASP, 12 runs (147 atoms): 419 to 1,315 s each on 16 vCPUs (AMD EPYC, Intel Xeon).", "r²SCAN+rVV10 relaxation of the film once the gas is taken out, in VASP, with the learned potential PET-MAD choosing the steps, 6 runs (144 atoms): 210 to 665 s each on 16 vCPUs (AMD EPYC, Intel Xeon).", "r²SCAN+rVV10 relaxation and vibrations of the free gas, in VASP (3 atoms): 383 s on 16 vCPUs (AMD EPYC)."]}